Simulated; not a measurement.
{"formula": "YbVO3", "space_group": "P-1", "property": "optical response and colour of a metal", "method": {"name": "r²SCAN+U (U = 1 eV on V)", "program": "dft", "known_error": "In our tests on 21 metals, its reflectance near 633 nm missed the measured one by 4 percentage points in the median, but by 19 to 28 in copper, TiN and AuAl₂, and in an earlier test by 38 in VN."}, "notes": ["The spectrum is that of independent particles, without local fields or spin–orbit coupling. The free electrons' damping isn't calculated, but taken as 0.1 eV. The transitions between bands are smeared by 0.1 eV, and their lifetimes, which would smooth peaks and dips, are left out.", "A reflectance is a flat surface's at normal incidence, and the colour is that of its mirror reflection in daylight. They and ε are means over polarisations. The film is free-standing and has that mean ε, and the sunlight is AM1.5G. The sphere is far smaller than the wavelength, and a value for a range is a mean over photon energy. The dip is the lowest clear local minimum from 390 to 750 nm, and its place is only rough.", "These are the figures of the magnetic order that is given, and can change much with that order. The plasma energy and colour can be far off if the moments are false. Correlation, which makes the electrons of a narrow f band heavier, is left out, so the real plasma energies are probably lower. r²SCAN+U misplaces the f levels of Yb, so the transitions from or to them are unreliable.", "The lowest plasmon is taken as the first energy at which ε₁ rises through zero with an ε₂ under 2, or under 5 if that zero is sharp. The strongest peak of energy loss can lie far higher. Over 8 eV ε₁ often grazes zero, so the plasmon can be many eV wide, and another zero could have counted. Its energy hasn't been tested against measurement.", "The remaining notes are on the crystal's structure and ground state.", "r²SCAN binds trivalent Yb too weakly, by about 0.6 eV for each Yb atom beyond its usual error, and divalent YbCl₂ by 0.4, in our tests against measurement. It also puts Yb's filled 4f levels too high, which narrows the gap of a compound of divalent Yb or closes it.", "r²SCAN+U can choose the wrong magnetic order, or give one to a crystal that really has none.", "With a U, an order of the d orbitals can distort a crystal far more than it really does."], "caution": "The crystal's structure or ground state is in some doubt; see the notes after the results.", "values": {"unscreened_plasma_energy_of_free_electrons_eV": 0.39, "least_unscreened_plasma_energy_over_polarisations_eV": 0.26, "polarisation_of_plasmon_and_onset": "in the direction in which the crystal conducts best", "lowest_plasmon_eV": 14.19, "interband_onset_eV": null, "reflectance_percent": {"450 nm": 16, "550 nm": 12, "633 nm": 10, "650 nm": 11}, "permittivity_at_633_nm": {"ε1": 3.3, "ε2": 1.4}, "dip_in_reflectance": {"wavelength_nm": 620, "reflectance_percent": 10}, "interband_ε2": {"0.5 eV": 7.3, "0.75 eV": 6.7, "1 eV": 4.5, "1.25 eV": 4.1, "1.5 eV": 3.4, "2 eV": 1.2, "3 eV": 0.92, "5 eV": 2.5}, "colour_CIELAB": {"L*": 41, "a*": 0, "b*": -9, "C*": 9}, "sunlight_absorbed_by_an_opaque_piece_percent": 82, "daylight_through_a_10_nm_film_percent": 89, "width_of_hyperbolic_range_eV": 0.0, "absorption_of_a_small_sphere_in_water_um2_per_um3": {"400 to 700 nm": 3.5, "700 to 1350 nm": 8.1}, "mean_interband_ε2_from_800_to_2500_nm": 5.1}, "structure": {"cell": {"a": 5.241, "b": 5.525, "c": 7.566, "alpha": 90, "beta": 90.54, "gamma": 90.42}, "sites": [["Yb", "2i", 0.0168, 0.4324, 0.2456], ["Yb", "2i", 0.4791, 0.9338, 0.2499], ["V", "1a", 0, 0, 0], ["V", "1b", 0, 0, 0.5], ["V", "1e", 0.5, 0.5, 0], ["V", "1h", 0.5, 0.5, 0.5], ["O", "2i", 0.1092, 0.9623, 0.7466], ["O", "2i", 0.1903, 0.7036, 0.0563], ["O", "2i", 0.2076, 0.6915, 0.4466], ["O", "2i", 0.3042, 0.2003, 0.0539], ["O", "2i", 0.3039, 0.1996, 0.4448], ["O", "2i", 0.3954, 0.4652, 0.7513]], "relaxed_in": "r²SCAN+U (U = 1 eV on V)", "starting_structure": "a measured one from the Crystallography Open Database"}, "ground_state": {"method": "r²SCAN+U", "program": "dft", "energy_above_hull_meV_per_atom": 0, "magnetic_order": "ferrimagnetic"}, "notes_on_the_results": {"notes": ["The free electrons' plasma energy is 0.39 eV (0.5 at 30° from b, 0.4 at 29° from c and 0.3 at 35° from a). The plasmon is given for light polarised in the direction in which the crystal conducts best. With the transitions between bands, the lowest plasmon lies at 14.19 eV, where that polarisation's ε₁ rises through zero and ε₂, with the free electrons' part, is 1.1.", "For light polarised in the direction in which the crystal conducts best, the ε₂ of the transitions between bands is already over 1 at 0.3 eV, the lowest energy that is looked at, so no onset is given. But it falls under 1 higher up. Counting only energies below 5 eV, it stays there longest from 2.01 eV, and that stretch ends at 3.03 eV. A clear window, in which it stays under 1 just above the plasmon, is looked for only where the plasmon lies under 5 eV.", "At 633 nm, depending on the polarisation, the reflectance runs from 8 to 13%, a contrast of 4 points by the unrounded values.", "Between 0.5 and 5 eV, a small sphere of it in water absorbs with its most prominent peak at 1.64 eV, where its cross-section for each volume is 9.7 μm² per μm³ and ε is 2.1 + 3.6i for the polarisation that absorbs most. By 5 eV that cross-section has risen further, to 15. The sphere's plasmon needs ε₁ near −3.5 and a small ε₂.", "From 0.3 eV, the lowest energy that is looked at, to 0.43 eV, ε₁ is negative for one polarisation and positive for another. But to count as hyperbolic it has to be larger in size than ε₂ in both, and no such range is 0.05 eV wide. Within that stretch it comes nearest at 0.36 eV, where ε is −4.3 + 14i at 33° from b and 8.1 + 9.9i at 23° from a.", "The remaining notes are on the crystal's structure and ground state.", "The crystal's relaxation began in space group Pnma with 20 atoms in the primitive cell, and didn't keep that symmetry.", "The crystal comes out as a metal with its U, which suits insulators: a U favours moments, and an order of charges or orbitals that would open a gap can be missed."]}, "run_times": {"this_property": ["r²SCAN+U single point with independent-particle optics, with its SCF unconverged, 2 runs (20 atoms, 400 k-points, 113 empty bands, spin-polarised): 9.9 to 23 min each on 16 vCPUs (AMD EPYC).", "r²SCAN+U single point with independent-particle optics (20 atoms, 400 k-points, 113 empty bands, spin-polarised): 2.8 h on 32 vCPUs (AMD EPYC).", "Together these used 100 vCPU-hours."]}}